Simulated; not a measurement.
{"formula": "YCuO3", "space_group": "Pnma", "property": "large polarons", "method": {"name": "r²SCAN, by Fröhlich's model and Feynman's solution of it, from the band masses, the Born charges and the vibrations at Γ", "program": "dft", "known_error": "In our tests on six simple semiconductors and halides, the electrons' coupling lay within 20% of the value that follows from measurements in five (listed by Devreese, arXiv:cond-mat/0004497) and was half of it in CuCl (whose measured phonon we took from memory), and holes, edges of d or f bands and compounds of Pb, Bi or Po weren't tested."}, "notes": ["Masses are in electron masses, at the polar phonons' energy from each band edge, and α is the Fröhlich coupling. The model leaves out short-range forces, which can trap a carrier whatever its α.", "Here k is in the reciprocal vectors of the cell that is given."], "caution": "Some of these results are doubtful; see the notes after them.", "values": {"electron_frohlich_coupling": 0.945, "electron_polaron_binding_meV": 47, "electron_polaron_mass_m_e": 1.7, "hole_frohlich_coupling": 1.39, "hole_polaron_binding_meV": 70, "hole_polaron_mass_m_e": 3.9, "mean_longitudinal_polar_phonon_meV": 50}, "structure": {"cell": {"a": 6.22, "b": 6.959, "c": 5.199}, "sites": [["Y", "4c", 0.1039, 0.25, 0.4757], ["Cu", "4a", 0, 0, 0], ["O", "4c", 0.4555, 0.25, 0.6192], ["O", "8d", 0.155, 0.5495, 0.7074]], "relaxed_in": "r²SCAN", "starting_structure": "a calculated one from the Materials Project"}, "ground_state": {"method": "r²SCAN", "program": "dft", "energy_above_hull_meV_per_atom": 31, "magnetic_order": "none"}, "notes_on_the_results": {"notes": ["ε∞ is 9.39 and ε₀ is 16.9, and 1/ε∞ − 1/ε₀, as a mean over directions, is 0.0473. The longitudinal polar modes that screen most lie between 27 and 81 meV.", "Electrons, at a point near k = (0, 0, 0.33): the conductivity mass is 1.4, and α uses ⟨√m⟩² = 1.4. Summed over the polar modes, α is 0.94, and with a mean phonon of 50 meV the length √(ħ/2mω) is 7.5 Å. The polaron is bound by 47.5 meV, and its mass is 1.7.", "Holes, at the zone-boundary point k = (0.5, 0, 0.5): the conductivity mass is 3.0, and α uses ⟨√m⟩² = 3.0, over 2 bands. Summed over the polar modes, α is 1.39, and with a mean phonon of 50 meV the length √(ħ/2mω) is 5.1 Å. The polaron is bound by 70.1 meV, and its mass is 3.9. By direction and band, the masses run from about 1.9 to 8.7 or more, so one mass stands for them only roughly. So heavy a carrier, with so short a length, may really be a small polaron, which this model doesn't describe.", "Each band within 0.12 eV of an edge is calculated out to 0.4 Å⁻¹ from it, and interpolated smoothly between the calculated directions. The conductivity mass is from the carriers' mean squared speed in those bands, by Boltzmann's weights. Their kT is set to two fifths of the phonons' energy, so that a parabolic band's current would be carried at that energy.", "For the coupling and the range of masses, a band is taken as a parabola in each direction, which understates α and the polaron's mass where it flattens further out. Where it doesn't reach the phonons' energy, the parabola is fitted where it comes nearest to that, and is rough. In the coupling, a split-off band counts by its Boltzmann factor at 300 K, or is left out if it's over 0.04 eV away and flat in some direction. A polaron's mass is the conductivity mass times the factor that Feynman's whole solution gives for the ellipsoid that best fits its band.", "With so narrow a calculated gap, ε∞ and a light band's mass can be far off, and the polarons' values with them.", "The remaining notes are on the crystal's structure and ground state.", "Another structure of this formula, one from Alexandria in space group Pbcm, lies 23 meV per atom below the crystal.", "In r²SCAN, a gap as narrow as this crystal's is often half the real one, or less."]}, "run_times": {"this_property": ["r²SCAN DFPT Γ-point phonons, permittivity and Born charges with their ground state (20 atoms, 180 k-points, further k-points of its own for the field's response): 7.2 min on 16 vCPUs (Intel Xeon).", "r²SCAN single point with band energies, 2 runs (20 atoms, 120 k-points): 16 s (bands at 56 k-points) and 21 s (bands at 105 k-points) on 16 vCPUs (Intel Xeon).", "Together these used 2.1 vCPU-hours."]}}